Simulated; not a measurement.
{"material": "amorphous SiO₂/largely crystalline HfO₂ with an oxide layer of 75% Gd and 25% Dy", "family": "dipole layers between amorphous silica and largely crystalline hafnia", "design": {"dopant": "Dy", "codopant": "Gd", "share": 75}, "added_cations_1e14_per_cm2": {"Dy": 1.81, "Gd": 5.44}, "method": "Learned potentials made this structure. NEP89 quenched the two films, and PET-MAD relaxed them, and then, with every mass set to 25 u, melted the middle of the stack at 5000 K, held it at 3200 K for 4.5 ps, cooled it to 1400 K in 9 ps and then to 100 K, and relaxed it. r²SCAN in VASP at 420 eV (PAW, Γ point, dipole correction) then relaxed it for up to 12 steps, towards 0.12 eV/Å. Atoms tagged 0 stayed where the potentials put them, and those tagged 2 moved as one body. A threshold shift is the vacuum step of a blank, which is the same stack with a layer of HfO₂, less this stack's. The learned potential is poor for open 4f shells, so it melted Y in place of Dy, and only the DFT relaxation tells the two apart. There Dy is trivalent, with its 4f electrons held in the core, so their levels are left out of the gap. The learned potential is poor for open 4f shells, so it melted Y in place of Gd, and only the DFT relaxation tells the two apart. There Gd is trivalent, with its 4f electrons held in the core, so their levels are left out of the gap. Our DFT code has no PAW file of Eu, Gd or Yb with 4f in the core, so VASP calculated these cells. The undoped ones are our DFT code's.", "check_against_measurements": "This method missed its check: for six elements, differences between mean shifts were 0.32 V off, where 0.25 was allowed and predicting no change gives 0.44. That supports a large change's direction, and not its size. The other quantities are unchecked. Measured with Dy alone, in other stacks: about −0.25 V from a 1 nm cap, of which an unknown share reached the interface (Van Elshocht et al., Journal of Vacuum Science and Technology B 27, 209, 2009). Measured with Gd alone, in other stacks: about −0.35 V from a cap of unknown dose, though +0.11 V without the gate's silicon overlayer (Caraveo-Frescas et al., Applied Physics Letters, 2012).", "limits": "There is no silicon channel, gate metal or fixed charge, and the layer was put at the interface by hand. The potentials have no explicit long-range electrostatics. PET-MAD's energies favour large dipoles more than r²SCAN's do, so it probably exaggerates differences between layers. The slab's free faces can set its gap. The melt's height is fixed by an assumed volume for each oxide, which the added thickness mostly repeats.", "note": "This is one small glass. Its step scatters from glass to glass by 0.6 to 1.2 V, depending on the layer, so only the mean of many is a prediction. A state's shares are of its weight inside VASP's PAW spheres, and another division would give other shares.", "caution": "Some of these results are doubtful; see the notes after them.", "zero_of_the_shifts": "The blank only adds HfO₂ to HfO₂, which should shift nothing, yet its vacuum step lies 0.26 ± 0.05 V from that of the stack with no layer, for an unknown cause. So the zero of these shifts is unsure by about that much, and those from the blank were mostly more negative than the measured ones.", "threshold_shift_of_all_cells_V": {"mean": -0.475, "standard_error": 0.069, "cells": 128, "mean_from_the_stack_with_no_layer": -0.21}, "r2SCAN": {"vacuum_step_hafnia_less_silica_eV": -2.268, "slab_gap_eV": 3.526, "highest_filled_state_shares": {"O": 0.92, "Si": 0.0, "Hf": 0.02, "Gd": 0.04, "Dy": 0.02}, "lowest_empty_state_shares": {"O": 0.12, "Si": 0.0, "Hf": 0.88, "Gd": 0.0, "Dy": 0.0}, "threshold_shift_V": 1.178, "largest_force_left_eV_per_angstrom": 0.093, "dopants": {"Dy": {"effective_coordination_number": 5.47, "oxygen_bond_angstrom": 2.308, "share_of_its_oxygens_on_Si": 0.5, "share_of_its_oxygens_on_Hf": 0.4}, "Gd": {"effective_coordination_number": 5.49, "oxygen_bond_angstrom": 2.311, "share_of_its_oxygens_on_Si": 0.52, "share_of_its_oxygens_on_Hf": 0.48}}, "Si_O_Si_bridges": 42, "oxygens_on_one_Si": 12, "O_O_bonds": 0}, "structure_from_the_learned_potentials": {"cell_angstrom": [10.5, 10.5, 29.0], "elements": "O O O Si O O Si Si O O O O O O Si O O Si Si O O O Si O O Si Si Si Si O O O Si Si O O O O O O O O O Si O Si O O O O O O Si Si Si O Si O Si O Si O O Si O Si Si O O O O O O O Hf Hf O O O Hf O O O Hf O Hf Hf O O O O Hf O Hf O O Hf O Hf O Hf O O Hf O Hf O O O O O O Hf O O O O Hf Hf Hf O O O O O Hf O Hf O O O Hf Hf Hf O O Hf O Hf O O O O O O Gd O O O Gd O O O Gd Dy O O O O Gd Dy Gd Gd O", "tags": "01010100010011000111100111110000001010000111001100110011100000001111001121211112211112222111111121111222212212222111221122211112121121122122112111111111111111111111", "positions_angstrom": [[1.491, 1.993, 8.635], [1.976, 4.399, 9.89], [9.067, 2.102, 5.129], [6.064, 7.688, 11.424], [9.126, 8.83, 7.287], [2.984, 4.654, 12.389], [10.117, 4.784, 8.011], [3.852, 3.66, 6.298], [1.049, 8.034, 7.353], [5.207, 8.183, 10.126], [8.272, 7.332, 5.286], [5.706, 0.946, 7.856], [7.399, 2.327, 9.36], [0.431, 10.172, 8.586], [5.2, 6.271, 6.913], [8.322, 10.027, 5.091], [3.523, 3.583, 7.858], [0.585, 0.985, 9.453], [1.711, 4.794, 11.462], [1.146, 6.365, 11.6], [5.348, 7.51, 14.942], [2.605, 4.09, 5.386], [10.39, 8.672, 8.289], [1.401, 0.721, 10.831], [5.718, 10.058, 14.802], [8.752, 2.978, 10.032], [8.524, 9.146, 10.525], [9.536, 3.866, 12.708], [1.323, 4.971, 5.76], [8.034, 4.657, 5.483], [4.728, 7.453, 5.907], [4.507, 6.543, 8.36], [7.152, 0.854, 8.607], [3.943, 8.838, 6.203], [2.608, 7.829, 9.994], [4.949, 4.838, 6.208], [8.46, 3.336, 11.582], [9.481, 3.463, 7.307], [6.614, 1.457, 5.41], [8.233, 0.871, 7.388], [0.058, 4.29, 5.021], [7.577, 10.127, 9.604], [2.679, 1.359, 12.806], [3.967, 7.915, 9.09], [1.112, 4.947, 7.388], [1.286, 8.006, 5.741], [9.741, 1.692, 9.945], [3.478, 2.336, 10.25], [4.82, 10.1, 5.776], [6.773, 6.34, 7.174], [9.562, 4.368, 9.5], [9.707, 8.266, 9.702], [9.26, 3.594, 5.69], [5.319, 1.043, 6.266], [2.617, 3.115, 9.113], [3.376, 7.673, 12.562], [2.983, 1.142, 11.224], [9.29, 6.03, 7.371], [9.034, 8.709, 5.662], [0.013, 8.662, 5.013], [8.076, 6.075, 6.29], [2.578, 8.879, 5.352], [1.52, 6.485, 5.263], [8.101, 0.973, 5.765], [7.66, 7.854, 11.05], [2.108, 7.731, 11.563], [6.359, 8.634, 14.261], [9.18, 9.742, 11.877], [3.565, 8.89, 7.782], [4.25, 2.17, 5.87], [5.824, 6.27, 12.082], [5.912, 8.813, 12.67], [6.905, 5.329, 23.281], [2.17, 6.187, 17.957], [4.193, 5.566, 23.381], [2.581, 9.473, 18.868], [0.971, 10.274, 19.956], [1.399, 3.375, 19.587], [0.448, 7.33, 20.189], [4.31, 1.664, 23.42], [8.217, 0.215, 23.423], [3.946, 10.385, 11.162], [7.157, 3.78, 19.987], [9.747, 8.81, 19.461], [2.934, 6.466, 15.278], [6.975, 7.257, 22.594], [1.411, 3.522, 21.812], [5.272, 7.279, 23.814], [10.491, 3.446, 23.4], [0.135, 7.745, 15.023], [1.486, 3.733, 16.628], [0.897, 5.505, 19.291], [9.041, 0.201, 18.944], [0.857, 9.417, 15.884], [8.226, 1.44, 21.098], [2.905, 9.166, 16.831], [9.568, 9.037, 23.216], [3.246, 9.554, 21.133], [6.084, 8.574, 19.247], [5.681, 8.945, 17.382], [0.068, 1.562, 19.197], [8.034, 8.015, 23.987], [8.32, 6.139, 21.45], [9.184, 5.066, 22.974], [5.7, 1.913, 21.987], [4.053, 7.472, 16.549], [2.724, 2.073, 22.339], [4.904, 5.353, 21.566], [6.071, 6.541, 19.688], [2.339, 4.979, 22.818], [2.988, 10.455, 23.58], [8.492, 8.97, 21.506], [6.395, 3.835, 21.832], [10.23, 0.393, 15.241], [1.098, 1.332, 17.572], [8.048, 7.876, 18.911], [10.267, 6.726, 23.46], [4.183, 8.893, 23.05], [7.554, 1.747, 19.13], [2.713, 2.673, 17.804], [4.641, 3.614, 23.895], [5.501, 10.474, 23.54], [8.028, 3.253, 22.879], [9.712, 5.734, 18.352], [2.51, 5.871, 20.558], [4.144, 5.83, 19.405], [3.491, 0.706, 18.499], [9.395, 1.758, 22.757], [5.869, 4.574, 15.06], [0.216, 0.309, 23.368], [3.988, 7.952, 19.041], [5.525, 3.977, 16.913], [6.837, 0.073, 21.915], [7.891, 5.678, 19.157], [9.172, 2.651, 18.283], [2.886, 7.307, 23.276], [1.697, 0.177, 21.847], [4.134, 3.876, 18.745], [1.303, 6.784, 22.069], [5.808, 8.728, 21.647], [0.332, 1.806, 21.285], [0.068, 5.007, 21.349], [0.845, 8.753, 22.183], [6.415, 2.075, 17.513], [1.06, 8.801, 12.171], [3.847, 9.82, 13.21], [2.049, 9.943, 14.434], [9.585, 4.719, 15.741], [7.247, 4.995, 17.411], [0.535, 0.534, 13.054], [7.828, 7.944, 14.344], [4.794, 5.867, 17.41], [9.788, 2.665, 13.792], [4.322, 5.789, 13.547], [0.959, 5.833, 16.058], [6.436, 0.038, 19.772], [0.586, 8.873, 17.925], [4.087, 2.494, 16.385], [0.476, 3.892, 11.952], [10.138, 2.624, 16.017], [9.727, 7.632, 12.902], [5.024, 0.476, 16.75], [7.805, 5.692, 15.147], [9.075, 5.374, 13.204]]}, "structure_after_r2SCAN": {"cell_angstrom": [10.5, 10.5, 29.0], "elements": "O O O Si O O Si Si O O O O O O Si O O Si Si O O O Si O O Si Si Si Si O O O Si Si O O O O O O O O O Si O Si O O O O O O Si Si Si O Si O Si O Si O O Si O Si Si O O O O O O O Hf Hf O O O Hf O O O Hf O Hf Hf O O O O Hf O Hf O O Hf O Hf O Hf O O Hf O Hf O O O O O O Hf O O O O Hf Hf Hf O O O O O Hf O Hf O O O Hf Hf Hf O O Hf O Hf O O O O O O Gd O O O Gd O O O Gd Dy O O O O Gd Dy Gd Gd O", "tags": "01010100010011000111100111110000001010000111001100110011100000001111001121211112211112222111111121111222212212222111221122211112121121122122112111111111111111111111", "positions_angstrom": [[1.491, 1.993, 8.635], [1.971, 4.372, 9.858], [9.067, 2.102, 5.129], [6.085, 7.542, 11.281], [9.126, 8.83, 7.287], [2.92, 4.455, 12.372], [10.117, 4.784, 8.011], [3.852, 3.66, 6.298], [1.049, 8.034, 7.353], [5.204, 8.178, 10.076], [8.272, 7.332, 5.286], [5.706, 0.946, 7.856], [7.395, 2.328, 9.337], [0.394, 10.187, 8.552], [5.2, 6.271, 6.913], [8.322, 10.027, 5.091], [3.523, 3.583, 7.858], [0.581, 0.979, 9.436], [1.674, 4.678, 11.432], [1.136, 6.251, 11.59], [5.501, 7.16, 14.849], [2.605, 4.09, 5.386], [10.39, 8.672, 8.289], [1.427, 0.648, 10.777], [5.768, 9.76, 14.737], [8.744, 2.97, 10.008], [8.521, 9.085, 10.495], [9.523, 3.724, 12.666], [1.323, 4.971, 5.76], [8.034, 4.657, 5.483], [4.728, 7.453, 5.907], [4.507, 6.543, 8.36], [7.152, 0.854, 8.607], [3.943, 8.838, 6.203], [2.593, 7.752, 9.964], [4.949, 4.838, 6.208], [8.404, 3.286, 11.557], [9.481, 3.463, 7.307], [6.614, 1.457, 5.41], [8.233, 0.871, 7.388], [0.058, 4.29, 5.021], [7.597, 10.122, 9.604], [2.705, 1.238, 12.772], [3.949, 7.905, 9.068], [1.112, 4.947, 7.388], [1.286, 8.006, 5.741], [9.75, 1.689, 9.962], [3.478, 2.299, 10.243], [4.82, 10.1, 5.776], [6.773, 6.34, 7.174], [9.558, 4.364, 9.501], [9.746, 8.239, 9.701], [9.26, 3.594, 5.69], [5.319, 1.043, 6.266], [2.631, 3.087, 9.101], [3.4, 7.5, 12.507], [3.004, 1.069, 11.187], [9.29, 6.03, 7.371], [9.034, 8.709, 5.662], [0.013, 8.662, 5.013], [8.076, 6.075, 6.29], [2.578, 8.879, 5.352], [1.52, 6.485, 5.263], [8.101, 0.973, 5.765], [7.669, 7.756, 10.922], [2.12, 7.605, 11.53], [6.422, 8.361, 14.172], [9.17, 9.622, 11.876], [3.565, 8.89, 7.782], [4.25, 2.17, 5.87], [5.826, 6.07, 11.8], [5.945, 8.561, 12.605], [6.977, 4.857, 23.082], [2.258, 5.864, 17.795], [4.265, 5.094, 23.181], [2.664, 8.993, 18.716], [1.056, 9.81, 19.77], [1.508, 2.894, 19.419], [0.547, 6.864, 19.992], [4.382, 1.192, 23.221], [8.289, -0.257, 23.223], [3.976, 10.317, 11.083], [7.245, 3.309, 19.822], [9.847, 8.335, 19.281], [3.068, 6.104, 15.134], [7.046, 6.785, 22.395], [1.483, 3.05, 21.612], [5.343, 6.807, 23.614], [10.563, 2.974, 23.201], [0.252, 7.522, 14.89], [1.538, 3.441, 16.614], [1.016, 5.036, 19.074], [9.147, -0.255, 18.776], [0.898, 9.206, 15.787], [8.283, 0.968, 20.924], [3.014, 8.759, 16.705], [9.639, 8.565, 23.016], [3.312, 9.07, 20.953], [6.209, 8.113, 19.08], [5.803, 8.475, 17.231], [0.18, 1.081, 19.007], [8.105, 7.543, 23.788], [8.392, 5.667, 21.25], [9.255, 4.594, 22.775], [5.772, 1.441, 21.788], [4.167, 7.088, 16.426], [2.796, 1.601, 22.139], [4.975, 4.881, 21.366], [6.176, 6.098, 19.555], [2.411, 4.507, 22.618], [3.06, 9.983, 23.38], [8.564, 8.498, 21.306], [6.467, 3.363, 21.633], [10.176, 0.094, 15.138], [1.168, 0.912, 17.345], [8.151, 7.418, 18.725], [10.338, 6.254, 23.261], [4.254, 8.421, 22.851], [7.664, 1.3, 18.972], [2.778, 2.27, 17.654], [4.712, 3.142, 23.696], [5.573, 10.002, 23.341], [8.1, 2.781, 22.68], [9.788, 5.267, 18.261], [2.585, 5.402, 20.366], [4.245, 5.412, 19.254], [3.498, 0.281, 18.397], [9.466, 1.286, 22.558], [5.976, 4.25, 14.94], [0.287, -0.163, 23.168], [4.114, 7.52, 18.875], [5.603, 3.593, 16.753], [6.909, -0.399, 21.715], [7.982, 5.225, 19.039], [9.276, 2.22, 18.187], [2.958, 6.835, 23.077], [1.768, -0.295, 21.648], [4.192, 3.48, 18.577], [1.375, 6.312, 21.869], [5.88, 8.256, 21.448], [0.399, 1.335, 21.089], [0.153, 4.536, 21.151], [0.917, 8.281, 21.984], [6.528, 1.704, 17.381], [1.094, 8.694, 12.136], [3.886, 9.675, 13.141], [2.089, 9.82, 14.408], [9.689, 4.501, 15.635], [7.324, 4.56, 17.302], [0.513, 0.38, 12.982], [7.921, 7.755, 14.256], [4.893, 5.463, 17.268], [9.765, 2.481, 13.703], [4.457, 5.479, 13.382], [1.077, 5.59, 15.888], [6.517, -0.414, 19.569], [0.663, 8.43, 17.754], [4.165, 2.113, 16.259], [0.446, 3.754, 11.886], [10.137, 2.372, 15.939], [9.769, 7.476, 12.839], [5.12, 0.074, 16.711], [7.861, 5.499, 15.119], [9.113, 5.239, 13.172]]}, "notes_on_the_results": {"known_limit": "Where our DFT code holds a lanthanide's 4f shell in the core, it uses pslibrary's PAW files with an added f projector. That projector was set by agreement with VASP, so a repeat in VASP isn't wholly independent. "}, "run_times": ["melt and quench of 2 cells with the learned potential PET-MAD, 64 runs (164 atoms): 1,963 to 4,196 s each on 4 vCPUs (AMD EPYC, Intel Xeon).", "r²SCAN relaxation in VASP, 128 runs (164 atoms): 984 to 3,728 s each on 16 vCPUs (AMD EPYC, Intel Xeon).", "HSE06 single point in VASP, 4 runs (164 atoms): 1,331 to 1,927 s each on 16 vCPUs (AMD EPYC, Intel Xeon)."]}